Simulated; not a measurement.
{"formula": "Sc6SbS4", "space_group": "Cmcm", "property": "optical response and colour of a metal", "method": {"name": "r²SCAN", "program": "dft", "known_error": "In our tests on 21 metals, its reflectance near 633 nm missed the measured one by 4 percentage points in the median, but by 19 to 28 in copper, TiN and AuAl₂, and in an earlier test by 38 in VN."}, "notes": ["The spectrum is that of independent particles, without local fields or spin–orbit coupling. The free electrons' damping isn't calculated, but taken as 0.1 eV. The transitions between bands are smeared by 0.1 eV, and their lifetimes, which would smooth peaks and dips, are left out.", "A reflectance is a flat surface's at normal incidence, and the colour is that of its mirror reflection in daylight. They and ε are means over polarisations. The film is free-standing and has that mean ε, and the sunlight is AM1.5G. The sphere is far smaller than the wavelength, and a value for a range is a mean over photon energy. The dip is the lowest clear local minimum from 390 to 750 nm, and its place is only rough.", "The lowest plasmon is taken as the first energy at which ε₁ rises through zero with an ε₂ under 2, or under 5 if that zero is sharp. The strongest peak of energy loss can lie far higher. Over 8 eV ε₁ often grazes zero, so the plasmon can be many eV wide, and another zero could have counted. Its energy hasn't been tested against measurement."], "values": {"unscreened_plasma_energy_of_free_electrons_eV": 2.41, "least_unscreened_plasma_energy_over_polarisations_eV": 1.96, "polarisation_of_plasmon_and_onset": "along a", "lowest_plasmon_eV": 18.53, "interband_onset_eV": null, "reflectance_percent": {"450 nm": 31, "550 nm": 52, "633 nm": 60, "650 nm": 62}, "permittivity_at_633_nm": {"ε1": -6.8, "ε2": 8.0}, "dip_in_reflectance": {"wavelength_nm": 410, "reflectance_percent": 20}, "interband_ε2": {"0.5 eV": 79, "0.75 eV": 49, "1 eV": 32, "1.25 eV": 27, "1.5 eV": 20, "2 eV": 7.6, "3 eV": 3.7, "5 eV": 6.0}, "plasmonic_quality_−ε1/ε2_at_633_nm": 0.85, "colour_CIELAB": {"L*": 77, "a*": -1, "b*": 23, "C*": 23}, "sunlight_absorbed_by_an_opaque_piece_percent": 42, "daylight_through_a_10_nm_film_percent": 51, "width_of_hyperbolic_range_eV": 0.0, "absorption_of_a_small_sphere_in_water_um2_per_um3": {"400 to 700 nm": 35, "700 to 1350 nm": 6.4}, "mean_interband_ε2_from_800_to_2500_nm": 38}, "structure": {"cell": {"a": 3.77, "b": 12.114, "c": 18.675}, "sites": [["Sc", "4a", 0, 0, 0], ["Sc", "4c", 0, 0.1518, 0.25], ["Sc", "8f", 0, 0.2738, 0.5848], ["Sc", "8f", 0, 0.4595, 0.1596], ["Sb", "4c", 0, 0.8327, 0.25], ["S", "8f", 0, 0.0916, 0.1227], ["S", "8f", 0, 0.3615, 0.0409]], "relaxed_in": "r²SCAN", "starting_structure": "a calculated one from the Alexandria database"}, "ground_state": {"method": "r²SCAN", "program": "dft", "energy_above_hull_meV_per_atom": 20, "magnetic_order": "none"}, "notes_on_the_results": {"notes": ["The free electrons' plasma energy is 2.41 eV (2.8 along a, 2.0 along b and 2.3 along c). The plasmon is given for light polarised along a, where the crystal conducts best. That polarisation's ε₁ first rises through zero at 2.70 eV, but with an ε₂ of 4.6 that is too damped to count as a plasmon. With such a loss a zero counts only if its width is under a fifth of its energy, and this one's width is 1.40 eV. The lowest zero that is sharp, or has little loss, is the plasmon at 18.53 eV.", "Up to 8 eV, the mean ε₂ of the transitions between bands has local peaks of 5.9 at 3.4 eV and 6.7 at 6.4 eV. For light polarised along a, the ε₂ of the transitions between bands is already over 1 at 0.3 eV, the lowest energy that is looked at, so no onset is given. A clear window, in which it stays under 1 just above the plasmon, is looked for only where the plasmon lies under 5 eV.", "At 633 nm, by axis, ε is −3.3 + 7.4i along a, −5.0 + 7.9i along b and −12 + 8.6i along c. Depending on the polarisation, it reflects 49% along a, 56% along b and 74% along c, a contrast of 25 points.", "Between 0.5 and 5 eV, a small sphere of it in water absorbs with its most prominent peak at 2.62 eV, where its cross-section for each volume is 51 μm² per μm³ and ε is −2.6 + 3.7i for the polarisation that absorbs most. The sphere's plasmon needs ε₁ near −3.5 and a small ε₂.", "From 7.28 eV to 7.97 eV, ε₁ is negative for one polarisation and positive for another, and that is the widest of several such stretches. But to count as hyperbolic it has to be larger in size than ε₂ in both, and no such range is 0.05 eV wide. Within that stretch it comes nearest at 7.54 eV, where ε is −0.61 + 6.0i along a, 0.00 + 5.4i along b and 0.58 + 5.8i along c."]}, "run_times": {"this_property": ["r²SCAN single point with independent-particle optics (22 atoms, 160 k-points, 183 empty bands): 56 min on 16 vCPUs (AMD EPYC)."]}}